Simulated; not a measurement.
{"formula": "LaPtGa6", "space_group": "P4/mmm", "property": "phonon-limited electrical resistivity", "method": {"name": "Harmonic phonons and their coupling to the electrons by linear response in PBEsol, with spin–orbit coupling, and then the Boltzmann equation, whose result our own script scales to the converged plasma energy", "program": "dft", "known_error": "In our tests on 16 heavy metals it gave 0.6 to 1.3 times the measured resistivities, and typically 0.85 times."}, "notes": ["The mesh of phonons stands for a supercell 12 Å wide. The electrons' smearing of 0.4 eV, with which the phonons were calculated, can hide a weak charge-density wave. For the sums over the Fermi surface, the phonons and their coupling were interpolated onto a much denser mesh.", "The resistivity that is given without an axis is the inverse of the conductivity's mean over directions, the mean free path is a mean too, and the plasma energy a root mean square.", "In our tests on 19 superconductors, which were without spin–orbit coupling, λ in PBEsol missed the value inferred from experiment by a factor of 1.4 on average.", "It's in PBEsol since we don't run r²SCAN's linear response with spin–orbit coupling."], "caution": "Some of these results are doubtful; see the notes after them.", "structure": {"cell": {"a": 4.373, "c": 7.955}, "sites": [["La", "1a", 0, 0, 0], ["Pt", "1b", 0, 0, 0.5], ["Ga", "2h", 0.5, 0.5, 0.1521], ["Ga", "4i", 0, 0.5, 0.3294]], "relaxed_in": "r²SCAN", "starting_structure": "a calculated one from the Alexandria database"}, "values": {"resistivity_300K_microohm_cm": 25, "resistivity_by_axis_300K_microohm_cm": {"a": 21, "c": 42}, "resistivity_rise_300K_percent_per_K": 0.35, "resistivity_77K_microohm_cm": 4.8, "resistivity_of_8nm_wire_along_best_of_three_axes_300K_microohm_cm": 38, "current_weighted_mean_free_path_300K_nm": 7.8, "drude_lifetime_300K_fs": 10, "electronic_thermal_conductivity_by_wiedemann_franz_300K_W_per_m_K": 29, "plasma_energy_eV": 4.4, "plasma_energy_by_axis_eV": {"a": 4.8, "c": 3.4}, "root_mean_square_fermi_speed_1e6_m_per_s": 0.66, "states_of_both_spins_at_fermi_level_per_eV_per_atom": 0.31, "electron_phonon_coupling_lambda": 0.44, "transport_electron_phonon_coupling": 0.43, "phonon_energy_below_which_half_of_the_transport_coupling_lies_meV": 11, "phonon_energy_below_which_half_of_the_resistivity_at_77K_lies_meV": 9.4}, "ground_state": {"method": "r²SCAN", "program": "dft", "energy_above_hull_meV_per_atom": 0, "magnetic_order": "none"}, "notes_on_the_results": {"notes": ["The values aren't for the structure given, but for the one to which it relaxes again in PBEsol without spin–orbit coupling, where its volume is 1.8% smaller.", "In μΩ cm, the resistivity is 1207 times the transport coupling, λ_tr, over the square of the plasma energy in eV, times 0.97 for how fully 300 K excites the phonons, and times 0.98 for the rest: the current favours the states that scatter least, and the bands change within kT of the Fermi level. The rise with temperature and the value at 77 K are by Ziman's formula, which at 77 K lay 10 to 80% above the full Boltzmann equation in our tests.", "The wire is a square one along a, the best of three directions at right angles, whose walls scatter every electron diffusely. Wires in other directions may differ: in our two tests on cubic metals, they gave up to 7% more in NiAl, and about twice as much in ReO₃.", "The mean free path isn't scaled to the converged plasma energy, and its convergence with the mesh for the Fermi surface wasn't checked. With an eighth of the points on the mesh for the Fermi surface, the resistivity comes out within 1%, and the wire's differs by under 1%. The full mesh's density of states is within 3% of the converged one. The phonons' own mesh wasn't refined. At q = (0, 0, 0.5), q = (0.5, 0, 0.5) and q = (0.5, 0.5, 0.5) in the reciprocal axes of the cell that is given, where a distortion would double the primitive cell, the phonons are merely interpolated, so an instability there could be missed."]}, "run_times": {"this_property": ["PBEsol single point, 2 runs (8 atoms): 7 s (64 k-points) and 18 s (576 k-points) on 4 vCPUs (Intel Xeon).", "PBEsol relaxation (8 atoms, 294 k-points, 5 steps): 19 s on 4 vCPUs (Intel Xeon).", "PBEsol+SOC DFPT electron–phonon coupling with its ground state, Boltzmann resistivity and Eliashberg equations (8 atoms, 216 k-points, 8-point q-mesh, 4,096-point fine k- and q-mesh): 3.5 h on 60 vCPUs (Intel Xeon).", "Together these used 208 vCPU-hours."]}}